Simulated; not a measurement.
{"material": "Nb₄N₅ on β-Ga₂O₃(001)", "family": "contacts to zinc oxide and gallium oxide", "design": {"semiconductor": "beta-Ga2O3", "face": "(001)", "contact": "Nb4N5"}, "name": "Nb₄N₅ on β-Ga₂O₃(001)", "semiconductor": "beta-Ga2O3", "semiconductor_face": "(001)", "contact": "Nb4N5", "contact_structure": "relaxed from COD 1539323", "contact_space_group": "I4/m", "spin": "none, so any magnetic order is left out", "terminating_element": null, "segregated_element": null, "method": "Periodic cells of alternating semiconductor and contact, each with two interfaces and its own orientation of the contact, which takes the strain. The learned potential PET-MAD chose each cell's endings and arrangement. The DFT code then relaxed all but the semiconductor's middle in r²SCAN (PAW, 480 eV). A barrier joins r²SCAN's Fermi level to the bulk's HSE06 band edges through the electrostatic potential in that middle. It and the interface energy are means of the cell's two interfaces. The interface energy is against the bulk semiconductor and the strained contact, whose strain energy is the learned potential's, at the chemical potentials given, which are in the middle of any range that is left free, and against the pure element for any added atoms. That with no reservoir has each cell at the potentials that favour it least, of those that the two crystals allow. A relaxation has settled once its forces are under 0.12 eV/Å and the next step promises under 0.03 eV, or once they are under 0.35 eV/Å and two steps have gained under 0.03 eV.", "check_against_measurements": {"summary": "This method failed its comparison with measurements on such contacts. Against published electron barriers of 28 contacts on ZnO and β-Ga₂O₃, it was 0.57 eV off (root mean square), and 0.28 eV too low on average. The difference between two contacts was 0.75 eV off, which is worse than the 0.25 eV of predicting none, as it makes barriers vary with the metal far more than measured ones do. Compounds and interface energies are unchecked. That comparison came before the search was made to favour stoichiometric faces, and a rerun of most of its cases was still worse than predicting none. The calculated gaps of ZnO and β-Ga₂O₃ are only 2.50 and 4.19 eV, against a measured 3.35 (as quoted in Allen's thesis, University of Canterbury, 2008) and 4.88 (as quoted by Mock et al., Physical Review B 96, 245205, 2017), so hole barriers are probably too low. So these values are this method's, and aren't known to be a real contact's.", "properties": {}}, "notes": ["with one cell, the barrier is that of the arrangement found, and another search could give a different one", "every interface is clean and at 0 K; the search lets the outer 3 to 4 Å of each crystal mix, which for a reactive metal can take up most or all of the contact, as that may be only 11 Å thick", "the search is short and can miss the lowest arrangement, and the barriers have no image lowering or band bending", "the k-mesh is shifted to leave out the zone's centre, so states at a band's very edge aren't sampled; a negative barrier means that the Fermi level lies in the band, and its size is rough", "in choosing the cells, any more or less O than a stoichiometric face has was priced at whichever end of the semiconductor's range of chemical potentials favours it least"], "caution": "Some of these results are doubtful; see the notes after them.", "electron_barrier_eV": 0.14, "hole_barrier_eV": 4.04, "hse06_band_gap_eV": 4.19, "interface_energy_J_per_m2": 1.18, "interface_energy_with_no_reservoir_J_per_m2": 2.25, "values_are": "means over the cells", "cells_without_a_result": 0, "barrier_standard_error_eV": 0.27, "barrier_standard_error_is": "from the 0.27 eV by which such a contact's cells usually scatter", "chemical_potentials_against_the_elements_eV": {"Ga": -2.61, "O": -1.74, "Nb": -1.39, "N": -1.11}, "cells": [{"contact_face": "(110)", "contact_strains_percent": [-4.5, -6.3], "area_angstrom2": 55.9, "formula": "Ga48N43Nb36O75", "electron_barrier_eV": 0.14, "hole_barrier_eV": 4.04, "interface_energy_J_per_m2": 1.18, "k_mesh": [4, 4, 1], "largest_force_eV_per_angstrom": 0.337, "relaxation_settled": true, "thickest_mixed_layer_angstrom": 0.0, "contact_atoms": 79, "contact_atoms_over_3.6_angstrom_from_the_semiconductors": 52, "structure_from_the_learned_potential": {"lattice_angstrom": [[4.557, 6.128, 0.0], [-4.557, 6.128, 0.0], [-3.019, 1.203, 38.851]], "species": ["Nb", "Nb", "Nb", "N", "N", "N", "Nb", "Nb", "N", "N", "Nb", "N", "Nb", "N", "N", "N", "Nb", "Nb", "N", "N", "Nb", "Nb", "Nb", "N", "N", "O", "O", "O", "Ga", "Ga", "Ga", "O", "O", "O", "Ga", "Ga", "Ga", "O", "O", "O", "O", "O", "O", "Ga", "Ga", "Ga", "O", "O", "O", "Ga", "Ga", "Ga", "O", "O", "O", "O", "O", "O", "Ga", "Ga", "Ga", "O", "O", "O", "Ga", "Ga", "Ga", "O", "O", "O", "O", "O", "O", "Ga", "Ga", "Ga", "O", "O", "O", "Ga", "Ga", "Ga", "O", "O", "O", "O", "O", "O", "Ga", "Ga", "Ga", "O", "O", "O", "Ga", "Ga", "Ga", "O", "O", "O", "O", "O", "O", "Ga", "Ga", "Ga", "O", "O", "O", "Ga", "Ga", "Ga", "O", "O", "O", "O", "O", "O", "Ga", "Ga", "Ga", "O", "O", "O", "Ga", "Ga", "Ga", "O", "O", "O", "O", "O", "O", "Ga", "Ga", "O", "Ga", "Ga", "O", "Ga", "Ga", "O", "O", "O", "O", "O", "O", "O", "Nb", "Nb", "Nb", "N", "N", "N", "Nb", "N", "N", "N", "Nb", "Nb", "N", "N", "N", "Nb", "Nb", "Nb", "N", "N", "N", "Nb", "Nb", "Nb", "N", "N", "N", "Nb", "Nb", "Nb", "N", "N", "N", "Nb", "Nb", "Nb", "N", "N", "N", "N", "N", "N", "Nb", "Nb", "Nb", "N", "N", "N", "Nb", "Nb", "Nb", "N", "N", "N"], "cartesian_positions_angstrom": [[-1.6, 3.523, -15.89], [-1.665, 7.528, -15.831], [2.883, 5.491, -15.776], [-1.674, 5.51, -15.768], [2.927, 7.571, -15.731], [-1.663, 9.585, -15.691], [-3.612, 5.501, -14.875], [0.922, 7.517, -14.822], [-3.443, 7.548, -14.704], [1.042, 9.567, -14.665], [1.073, 3.47, -14.502], [1.08, 5.52, -14.428], [-0.808, 1.454, -13.903], [-0.852, 3.53, -13.784], [3.772, 5.539, -13.669], [-0.89, 7.459, -13.705], [-0.877, 9.59, -13.582], [-0.586, 5.472, -13.125], [-2.585, 5.471, -12.995], [1.98, 7.586, -12.857], [1.794, 9.602, -12.667], [-2.642, 7.478, -12.668], [2.217, 5.611, -12.388], [1.842, 3.49, -12.262], [0.088, 9.762, -11.818], [0.263, 5.789, -11.451], [-3.018, 6.658, -10.742], [3.026, 6.104, -10.681], [-1.51, 3.487, -10.357], [1.538, 3.316, -10.268], [0.073, 9.428, -10.002], [-0.039, 2.433, -9.888], [-1.48, 8.48, -9.81], [1.577, 8.388, -9.788], [0.01, 0.52, -9.563], [1.624, 6.581, -9.37], [-1.675, 6.647, -9.36], [1.487, 4.686, -8.94], [-1.527, 4.764, -8.891], [0.057, 10.863, -8.836], [-0.006, 6.747, -8.209], [3.084, 6.727, -8.093], [-3.091, 6.778, -8.062], [-0.017, 4.825, -7.47], [-3.043, 4.85, -7.399], [3.065, 4.844, -7.394], [-1.506, 9.062, -7.142], [-0.013, 2.948, -7.142], [1.51, 9.058, -7.13], [0.002, 8.061, -6.797], [3.038, 8.094, -6.789], [1.508, 2.001, -6.764], [-1.512, 5.209, -6.289], [0.004, 11.332, -6.262], [1.509, 5.188, -6.309], [3.037, 7.601, -5.043], [-0.001, 7.587, -5.049], [-3.038, 7.611, -5.034], [-1.519, 4.751, -4.484], [0.0, 10.878, -4.484], [1.519, 4.751, -4.484], [-1.519, 9.885, -4.196], [0.0, 3.757, -4.196], [1.519, 9.885, -4.196], [-1.519, 7.976, -3.866], [0.0, 1.848, -3.866], [1.519, 7.976, -3.866], [-1.519, 6.085, -3.178], [0.0, 12.213, -3.178], [1.519, 6.085, -3.178], [3.038, 8.141, -2.462], [0.0, 8.141, -2.462], [-3.038, 8.141, -2.462], [3.038, 6.251, -1.775], [0.0, 6.251, -1.775], [-3.038, 6.251, -1.775], [3.038, 4.341, -1.445], [0.0, 4.341, -1.445], [-3.038, 4.341, -1.445], [-1.519, 3.348, -1.156], [0.0, 9.476, -1.156], [1.519, 3.348, -1.156], [-1.519, 6.604, -0.616], [0.0, 0.476, -0.616], [1.519, 6.604, -0.616], [-1.519, 2.88, 0.616], [0.0, 9.008, 0.616], [1.519, 2.88, 0.616], [-1.519, 6.136, 1.156], [0.0, 0.008, 1.156], [1.519, 6.136, 1.156], [3.038, 5.143, 1.445], [0.0, 5.143, 1.445], [-3.038, 5.143, 1.445], [-1.519, 9.361, 1.775], [0.0, 3.233, 1.775], [1.519, 9.361, 1.775], [-1.519, 7.471, 2.462], [0.0, 1.343, 2.462], [1.519, 7.471, 2.462], [-1.519, 3.399, 3.178], [0.0, 9.527, 3.178], [1.519, 3.399, 3.178], [3.038, 7.636, 3.866], [0.0, 7.636, 3.866], [-3.038, 7.636, 3.866], [3.038, 5.727, 4.196], [0.0, 5.727, 4.196], [-3.038, 5.727, 4.196], [-1.519, 4.734, 4.484], [0.0, 10.861, 4.484], [1.519, 4.734, 4.484], [-1.51, 7.963, 5.14], [0.007, 1.913, 5.031], [1.504, 7.991, 5.009], [-1.445, 4.42, 6.303], [-0.029, 10.314, 6.209], [1.491, 4.303, 6.351], [1.496, 7.485, 6.74], [-0.004, 1.414, 6.772], [-1.515, 7.516, 6.927], [3.038, 6.511, 6.952], [-3.057, 6.564, 7.196], [0.013, 6.593, 7.438], [-3.038, 4.612, 7.319], [3.056, 4.662, 7.324], [-0.01, 4.648, 7.584], [1.559, 8.899, 7.874], [-0.043, 2.71, 8.134], [-1.622, 8.823, 8.465], [-0.018, 10.944, 8.594], [-1.686, 4.673, 8.974], [1.305, 4.755, 9.171], [-0.163, 9.338, 9.604], [-1.766, 2.732, 9.368], [2.949, 6.966, 9.492], [1.248, 2.812, 9.612], [4.366, 6.046, 10.016], [-3.198, 7.006, 10.06], [-1.908, 5.72, 10.476], [1.346, 6.414, 10.235], [1.185, 8.453, 10.358], [-0.375, 2.906, 10.778], [-0.379, 6.502, 10.985], [3.996, 4.526, 11.019], [1.943, 2.742, 11.942], [-2.516, 4.819, 11.993], [1.98, 6.47, 12.068], [-0.044, 2.669, 12.663], [0.204, 10.801, 12.923], [0.176, 6.692, 12.987], [0.138, 0.631, 13.012], [0.149, 4.63, 13.165], [0.141, 8.741, 13.095], [-1.84, 8.766, 13.635], [-1.698, 2.617, 13.86], [-1.655, 6.746, 13.982], [2.956, 4.632, 14.033], [2.786, 6.696, 13.907], [-1.78, 4.664, 13.962], [0.953, 2.617, 14.815], [-3.585, 4.675, 15.03], [0.981, 6.688, 15.019], [-3.458, 6.716, 15.044], [1.122, 4.637, 15.099], [1.101, 8.752, 15.068], [-0.847, 8.749, 15.97], [-0.864, 4.67, 15.957], [3.691, 6.703, 15.935], [-0.86, 2.623, 16.05], [-0.849, 10.77, 16.124], [-0.858, 6.732, 16.094], [1.881, 8.752, 17.022], [1.87, 4.638, 17.034], [-2.699, 6.725, 17.005], [0.025, 4.658, 17.927], [0.014, 0.581, 17.917], [0.054, 8.752, 17.96], [0.042, 10.796, 18.117], [0.011, 6.702, 18.084], [0.008, 2.622, 18.063], [-1.958, 2.622, 18.935], [2.604, 4.668, 18.928], [-1.979, 6.707, 18.894], [-1.784, 4.675, 19.105], [2.741, 6.708, 19.025], [-1.778, 8.744, 19.109], [0.825, 8.755, 20.075], [0.796, 4.657, 20.027], [-3.76, 6.716, 20.022], [-3.598, 4.668, 20.182], [0.96, 6.706, 20.15], [0.984, 2.629, 20.205], [-0.998, 2.631, 21.016], [-1.022, 10.794, 21.034], [-0.99, 6.707, 21.037], [-1.003, 8.747, 21.202], [-1.057, 4.671, 21.215], [3.509, 6.712, 21.143], [1.671, 6.702, 22.066], [1.704, 2.611, 22.089], [-2.813, 4.692, 22.176]]}, "structure_relaxed_in_r2scan": {"lattice_angstrom": [[4.557, 6.128, 0.0], [-4.557, 6.128, 0.0], [-3.068, 1.139, 38.987]], "species": ["Nb", "Nb", "Nb", "N", "N", "N", "Nb", "Nb", "N", "N", "Nb", "N", "Nb", "N", "N", "N", "Nb", "Nb", "N", "N", "Nb", "Nb", "Nb", "N", "N", "O", "O", "O", "Ga", "Ga", "Ga", "O", "O", "O", "Ga", "Ga", "Ga", "O", "O", "O", "O", "O", "O", "Ga", "Ga", "Ga", "O", "O", "O", "Ga", "Ga", "Ga", "O", "O", "O", "O", "O", "O", "Ga", "Ga", "Ga", "O", "O", "O", "Ga", "Ga", "Ga", "O", "O", "O", "O", "O", "O", "Ga", "Ga", "Ga", "O", "O", "O", "Ga", "Ga", "Ga", "O", "O", "O", "O", "O", "O", "Ga", "Ga", "Ga", "O", "O", "O", "Ga", "Ga", "Ga", "O", "O", "O", "O", "O", "O", "Ga", "Ga", "Ga", "O", "O", "O", "Ga", "Ga", "Ga", "O", "O", "O", "O", "O", "O", "Ga", "Ga", "Ga", "O", "O", "O", "Ga", "Ga", "Ga", "O", "O", "O", "O", "O", "O", "Ga", "Ga", "O", "Ga", "Ga", "O", "Ga", "Ga", "O", "O", "O", "O", "O", "O", "O", "Nb", "Nb", "Nb", "N", "N", "N", "Nb", "N", "N", "N", "Nb", "Nb", "N", "N", "N", "Nb", "Nb", "Nb", "N", "N", "N", "Nb", "Nb", "Nb", "N", "N", "N", "Nb", "Nb", "Nb", "N", "N", "N", "Nb", "Nb", "Nb", "N", "N", "N", "N", "N", "N", "Nb", "Nb", "Nb", "N", "N", "N", "Nb", "Nb", "Nb", "N", "N", "N"], "cartesian_positions_angstrom": [[-1.524, 3.564, -15.976], [-1.66, 7.608, -15.889], [2.917, 5.532, -15.888], [-1.589, 5.586, -15.839], [3.002, 7.609, -15.761], [-1.617, 9.654, -15.709], [-3.524, 5.556, -14.936], [0.971, 7.613, -14.952], [-3.415, 7.606, -14.806], [1.119, 9.609, -14.754], [1.208, 3.527, -14.429], [1.18, 5.62, -14.417], [-0.712, 1.548, -13.866], [-0.784, 3.612, -13.827], [3.845, 5.596, -13.719], [-0.848, 7.5, -13.812], [-0.796, 9.609, -13.554], [-0.521, 5.573, -13.157], [-2.492, 5.515, -13.065], [2.083, 7.654, -12.864], [1.799, 9.646, -12.731], [-2.695, 7.53, -12.675], [2.302, 5.562, -12.446], [1.898, 3.506, -12.18], [0.17, 9.834, -11.746], [0.306, 5.852, -11.477], [-3.027, 6.645, -10.731], [3.019, 6.117, -10.658], [-1.552, 3.435, -10.331], [1.527, 3.309, -10.254], [0.052, 9.428, -9.98], [-0.046, 2.429, -9.826], [-1.499, 8.481, -9.731], [1.549, 8.389, -9.692], [-0.009, 0.507, -9.594], [1.618, 6.572, -9.407], [-1.694, 6.643, -9.358], [1.48, 4.685, -8.902], [-1.547, 4.763, -8.854], [0.037, 10.862, -8.782], [-0.018, 6.739, -8.175], [3.061, 6.727, -8.07], [-3.092, 6.778, -8.035], [-0.024, 4.836, -7.476], [-3.051, 4.866, -7.394], [3.062, 4.86, -7.4], [-1.51, 9.083, -7.071], [-0.021, 2.964, -7.079], [1.505, 9.08, -7.049], [-0.002, 8.062, -6.806], [3.03, 8.092, -6.798], [1.504, 2.005, -6.769], [-1.516, 5.218, -6.263], [-0.002, 11.354, -6.235], [1.505, 5.19, -6.285], [3.037, 7.618, -5.024], [-0.002, 7.604, -5.03], [-3.04, 7.629, -5.014], [-1.519, 4.751, -4.484], [0.0, 10.878, -4.484], [1.519, 4.751, -4.484], [-1.519, 9.885, -4.196], [0.0, 3.757, -4.196], [1.519, 9.885, -4.196], [-1.519, 7.976, -3.866], [0.0, 1.848, -3.866], [1.519, 7.976, -3.866], [-1.519, 6.085, -3.178], [0.0, 12.213, -3.178], [1.519, 6.085, -3.178], [3.038, 8.141, -2.462], [0.0, 8.141, -2.462], [-3.038, 8.141, -2.462], [3.038, 6.251, -1.775], [0.0, 6.251, -1.775], [-3.038, 6.251, -1.775], [3.038, 4.341, -1.445], [0.0, 4.341, -1.445], [-3.038, 4.341, -1.445], [-1.519, 3.348, -1.156], [0.0, 9.476, -1.156], [1.519, 3.348, -1.156], [-1.519, 6.604, -0.616], [0.0, 0.476, -0.616], [1.519, 6.604, -0.616], [-1.519, 2.88, 0.616], [0.0, 9.008, 0.616], [1.519, 2.88, 0.616], [-1.519, 6.136, 1.156], [0.0, 0.008, 1.156], [1.519, 6.136, 1.156], [3.038, 5.143, 1.445], [0.0, 5.143, 1.445], [-3.038, 5.143, 1.445], [-1.519, 9.361, 1.775], [0.0, 3.233, 1.775], [1.519, 9.361, 1.775], [-1.519, 7.471, 2.462], [0.0, 1.343, 2.462], [1.519, 7.471, 2.462], [-1.519, 3.399, 3.178], [0.0, 9.527, 3.178], [1.519, 3.399, 3.178], [3.038, 7.636, 3.866], [0.0, 7.636, 3.866], [-3.038, 7.636, 3.866], [3.038, 5.727, 4.196], [0.0, 5.727, 4.196], [-3.038, 5.727, 4.196], [-1.519, 4.734, 4.484], [0.0, 10.861, 4.484], [1.519, 4.734, 4.484], [-1.51, 7.951, 5.106], [0.004, 1.893, 5.008], [1.507, 7.976, 4.981], [-1.449, 4.41, 6.271], [-0.04, 10.311, 6.202], [1.503, 4.295, 6.318], [1.514, 7.468, 6.727], [-0.008, 1.395, 6.77], [-1.513, 7.537, 6.927], [3.046, 6.48, 6.894], [-3.045, 6.558, 7.118], [0.01, 6.586, 7.357], [-3.04, 4.603, 7.33], [3.042, 4.647, 7.382], [-0.012, 4.638, 7.554], [1.631, 8.891, 7.809], [-0.025, 2.713, 8.083], [-1.604, 8.826, 8.445], [0.008, 10.942, 8.602], [-1.664, 4.694, 8.904], [1.359, 4.752, 9.066], [-0.193, 9.374, 9.683], [-1.752, 2.736, 9.335], [2.975, 6.965, 9.436], [1.229, 2.803, 9.589], [4.364, 6.056, 10.076], [-3.188, 7.012, 9.996], [-1.887, 5.73, 10.435], [1.362, 6.43, 10.188], [1.206, 8.47, 10.295], [-0.372, 2.944, 10.704], [-0.357, 6.512, 10.9], [3.956, 4.529, 11.012], [1.887, 2.72, 11.986], [-2.528, 4.833, 11.921], [1.988, 6.434, 11.978], [-0.116, 2.692, 12.635], [0.266, 10.764, 12.961], [0.248, 6.705, 12.957], [0.084, 0.655, 12.967], [0.123, 4.629, 13.17], [0.048, 8.729, 13.056], [-1.896, 8.77, 13.674], [-1.697, 2.617, 13.871], [-1.659, 6.771, 14.063], [2.934, 4.618, 14.098], [2.698, 6.66, 13.859], [-1.864, 4.707, 13.914], [0.903, 2.625, 14.816], [-3.596, 4.669, 15.127], [0.939, 6.702, 15.086], [-3.552, 6.667, 14.964], [1.055, 4.69, 15.121], [1.033, 8.767, 15.031], [-0.871, 8.758, 15.952], [-0.912, 4.65, 15.973], [3.65, 6.718, 15.953], [-0.859, 2.613, 16.121], [-0.865, 10.813, 16.182], [-0.877, 6.701, 16.184], [1.855, 8.748, 17.018], [1.852, 4.631, 17.047], [-2.732, 6.742, 16.976], [0.037, 4.688, 17.956], [0.062, 0.564, 17.935], [0.054, 8.752, 17.955], [0.054, 10.78, 18.168], [0.041, 6.724, 18.136], [-0.006, 2.627, 18.086], [-1.969, 2.619, 18.918], [2.61, 4.679, 18.942], [-1.977, 6.696, 18.914], [-1.765, 4.665, 19.157], [2.755, 6.714, 19.116], [-1.784, 8.742, 19.175], [0.798, 8.759, 20.089], [0.788, 4.644, 20.06], [-3.79, 6.72, 20.054], [-3.584, 4.684, 20.3], [0.924, 6.687, 20.234], [0.969, 2.63, 20.279], [-1.012, 2.616, 21.072], [-1.038, 10.794, 21.087], [-1.027, 6.713, 21.096], [-0.966, 8.763, 21.27], [-1.108, 4.666, 21.265], [3.504, 6.695, 21.243], [1.671, 6.687, 22.136], [1.699, 2.624, 22.147], [-2.778, 4.703, 22.294]]}}], "notes_on_the_results": {"notes": ["at electron barriers under 0.31 eV the Fermi level is inside r²SCAN's own conduction band, whose electrons may hold the barrier up", "the search could add or remove atoms at the chemical potentials given, as if from a reservoir, and the interface energy includes what that gained; had the two crystals been their only source, with pure elements left over, the same cells would give 2.25 J/m², or less if those elements reacted in turn", "the valence edge is the highest level on the k-mesh, without spin–orbit coupling, so the gap and the hole barrier may be a little over this method's converged values"]}, "run_times": ["structure search with the learned potential PET-MAD (202 atoms): 927 s on 16 vCPUs (AMD EPYC).", "r²SCAN relaxation (202 atoms): 644 s on 16 vCPUs (Intel Xeon).", "r²SCAN single point (202 atoms): 1,340 s on 16 vCPUs (Intel Xeon)."]}